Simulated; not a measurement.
{"material": "amorphous SiO₂/largely crystalline HfO₂ with an oxide layer of 75% Y and 25% W", "family": "dipole layers between amorphous silica and largely crystalline hafnia", "design": {"dopant": "Y", "codopant": "W", "share": 25}, "added_cations_1e14_per_cm2": {"W": 1.81, "Y": 5.44}, "method": "Learned potentials made this structure. NEP89 quenched the two films, and PET-MAD relaxed them, and then, with every mass set to 25 u, melted the middle of the stack at 5000 K, held it at 3200 K for 4.5 ps, cooled it to 1400 K in 9 ps and then to 100 K, and relaxed it. r²SCAN at 500 eV (PAW, Γ point, dipole correction) then relaxed it for up to 12 steps, towards 0.12 eV/Å. Atoms tagged 0 stayed where the potentials put them, and those tagged 2 moved as one body. The undoped stacks' and crystalline oxides' values were calculated beforehand in the DFT code, with the same PAW files. A threshold shift is the vacuum step of a blank, which is the same stack with a layer of HfO₂, less this stack's.", "check_against_measurements": "This method missed its check: for six elements, differences between mean shifts were 0.32 V off, where 0.25 was allowed and predicting no change gives 0.44. That supports a large change's direction, and not its size. The other quantities are unchecked. No measured shift was compared for W. Measured with Y alone, in other stacks: −0.14 V for 0.1 nm of its oxide, and −0.22 V for 0.7 nm (Zheng et al., IEEE Transactions on Electron Devices, 2022).", "limits": "There is no silicon channel, gate metal or fixed charge, and the layer was put at the interface by hand. The potentials have no explicit long-range electrostatics. PET-MAD's energies favour large dipoles more than r²SCAN's do, so it probably exaggerates differences between layers. The slab's free faces can set its gap. The melt's height is fixed by an assumed volume for each oxide, which the added thickness mostly repeats.", "note": "This is one small glass. Its step scatters from glass to glass by 0.6 to 1.2 V, depending on the layer, so only the mean of many is a prediction. A state's shares are as the DFT code divides it among the atoms, and another division would give other shares.", "zero_of_the_shifts": "The blank only adds HfO₂ to HfO₂, which should shift nothing, yet its vacuum step lies 0.26 ± 0.05 V from that of the stack with no layer, for an unknown cause. So the zero of these shifts is unsure by about that much, and those from the blank were mostly more negative than the measured ones.", "threshold_shift_of_all_cells_V": {"mean": -0.401, "standard_error": 0.072, "cells": 128, "mean_from_the_stack_with_no_layer": -0.137}, "r2SCAN": {"vacuum_step_hafnia_less_silica_eV": -0.742, "slab_gap_eV": 3.636, "highest_filled_state_shares": {"Si": 0.0, "O": 0.95, "Hf": 0.02, "Y": 0.02, "W": 0.01}, "lowest_empty_state_shares": {"Si": 0.01, "O": 0.39, "Hf": 0.03, "Y": 0.03, "W": 0.55}, "threshold_shift_V": -0.785, "largest_force_left_eV_per_angstrom": 0.091, "dopants": {"W": {"effective_coordination_number": 4.52, "oxygen_bond_angstrom": 1.842, "share_of_its_oxygens_on_Si": 0.1, "share_of_its_oxygens_on_Hf": 0.5}, "Y": {"effective_coordination_number": 5.0, "oxygen_bond_angstrom": 2.249, "share_of_its_oxygens_on_Si": 0.29, "share_of_its_oxygens_on_Hf": 0.54}}, "Si_O_Si_bridges": 44, "oxygens_on_one_Si": 8, "O_O_bonds": 0}, "structure_from_the_learned_potentials": {"cell_angstrom": [10.5, 10.5, 30.0], "elements": "Si Si O O Si O Si O Si Si O O O O O O Si O O Si O O Si O O O O O Si O O O O Si O O Si Si O O Si O Si Si O O Si Si O O O O O O Si O O O O O O O Si O O Si O Si Si O O Si O O O Hf Hf O Hf Hf O Hf Hf O O O O O O Hf O O O O O O O O O Hf Hf O O O Hf Hf O O O Hf O O O O Hf O Hf O O Hf Hf O Hf Hf Hf Hf O O O O O Hf O Hf O O O O O Hf O O O Hf O O Y O Y W O O O O O O O O O Y Y O W Y O O Y", "tags": "10101111000111100010000110110000000110011110001110101001110001100001000111221222111212212211122122212112111212222121112212112121112222112121112211111111111111111111111", "positions_angstrom": [[9.999, 5.041, 11.166], [3.743, 7.962, 6.358], [10.065, 9.732, 16.352], [6.683, 7.696, 8.253], [7.891, 7.743, 13.791], [1.337, 7.943, 9.632], [7.074, 10.217, 11.87], [2.711, 5.63, 9.41], [7.82, 4.75, 7.411], [2.595, 2.684, 7.688], [5.491, 1.182, 6.524], [2.325, 8.02, 13.645], [6.033, 4.3, 12.43], [6.174, 0.784, 12.725], [6.332, 9.852, 10.472], [7.615, 5.301, 8.93], [2.109, 6.927, 8.668], [10.08, 1.79, 8.524], [6.402, 6.414, 10.76], [6.416, 6.373, 9.138], [4.412, 10.348, 8.487], [3.906, 3.559, 8.007], [4.159, 0.345, 6.95], [8.396, 0.649, 11.545], [9.47, 7.77, 14.143], [9.396, 4.462, 7.248], [4.147, 2.499, 12.816], [4.317, 0.867, 10.852], [6.806, 7.455, 6.642], [1.114, 6.364, 7.536], [6.284, 1.548, 9.021], [2.072, 2.208, 9.124], [2.573, 7.153, 5.506], [4.028, 4.717, 9.128], [5.128, 5.672, 8.475], [0.116, 3.821, 10.215], [10.218, 7.932, 9.737], [6.64, 1.864, 7.456], [7.368, 5.939, 6.386], [3.874, 10.237, 13.241], [3.456, 9.019, 14.283], [7.496, 6.355, 13.106], [9.952, 0.101, 11.493], [9.496, 8.738, 6.713], [3.752, 9.564, 6.058], [1.523, 3.654, 7.014], [4.555, 0.986, 12.454], [0.547, 2.345, 9.692], [4.368, 4.003, 10.533], [0.493, 5.216, 5.318], [8.441, 4.574, 11.504], [6.892, 3.44, 7.178], [0.334, 5.187, 12.515], [9.544, 8.254, 8.275], [1.056, 6.641, 5.944], [9.828, 6.479, 10.343], [9.916, 9.156, 10.781], [0.396, 1.241, 10.872], [3.296, 7.754, 7.923], [2.926, 1.389, 6.797], [8.011, 1.134, 7.058], [10.294, 0.171, 13.074], [4.422, 4.016, 12.181], [10.473, 7.84, 5.761], [5.292, 7.533, 6.026], [9.605, 1.288, 7.03], [10.063, 10.273, 6.648], [5.332, 0.401, 9.688], [0.107, 3.94, 6.31], [7.954, 8.522, 6.171], [10.096, 2.412, 5.922], [7.08, 5.411, 11.895], [5.777, 2.478, 21.021], [0.208, 5.964, 21.011], [1.891, 4.178, 22.865], [8.61, 0.677, 24.247], [9.765, 1.179, 16.785], [4.609, 7.682, 22.671], [3.364, 0.679, 24.256], [6.024, 2.428, 23.146], [5.695, 5.912, 21.032], [4.266, 7.699, 20.613], [4.407, 0.661, 20.531], [9.861, 4.181, 22.66], [0.722, 2.434, 20.96], [9.86, 0.68, 22.664], [4.66, 2.432, 24.623], [5.843, 9.446, 21.041], [4.609, 0.682, 22.668], [0.777, 5.929, 23.146], [0.711, 4.191, 18.887], [0.768, 6.616, 16.024], [7.428, 6.513, 17.501], [9.858, 7.68, 22.661], [1.89, 7.681, 22.866], [10.195, 2.391, 15.315], [9.908, 2.431, 24.621], [7.468, 9.43, 24.67], [7.467, 5.925, 24.675], [1.882, 2.49, 18.953], [6.024, 9.429, 23.148], [2.462, 9.862, 15.33], [3.958, 6.302, 17.346], [2.217, 2.429, 24.682], [9.918, 7.82, 20.438], [9.979, 0.693, 20.529], [8.042, 1.858, 17.805], [2.218, 9.43, 24.681], [0.501, 9.448, 21.04], [3.362, 7.679, 24.258], [7.139, 0.679, 22.855], [4.61, 4.186, 22.671], [1.889, 0.679, 22.868], [5.529, 7.681, 18.972], [0.777, 2.428, 23.15], [8.276, 4.494, 19.613], [6.942, 5.97, 19.325], [6.896, 9.224, 17.348], [9.909, 9.425, 24.621], [8.613, 7.675, 24.247], [10.025, 4.108, 20.504], [7.466, 2.426, 24.669], [5.71, 7.424, 16.595], [6.945, 9.269, 19.331], [0.776, 9.428, 23.149], [4.3, 4.304, 20.42], [7.14, 4.179, 22.856], [3.19, 6.034, 20.202], [7.952, 7.488, 20.183], [3.129, 0.75, 18.867], [7.136, 7.677, 22.863], [3.362, 4.179, 24.257], [9.908, 5.926, 24.618], [8.612, 4.176, 24.245], [3.372, 9.417, 20.631], [8.823, 9.793, 19.7], [4.659, 5.93, 24.632], [0.097, 1.34, 18.744], [2.216, 5.93, 24.677], [7.13, 2.619, 19.468], [6.018, 0.728, 19.126], [8.639, 2.237, 20.679], [4.661, 9.431, 24.627], [6.022, 5.926, 23.154], [5.776, 4.229, 18.979], [3.441, 5.059, 12.832], [0.525, 9.182, 14.454], [1.67, 1.331, 16.952], [9.267, 7.576, 16.631], [4.321, 4.436, 16.646], [4.612, 8.243, 15.051], [8.03, 0.926, 15.29], [2.947, 4.437, 15.545], [7.254, 7.793, 15.252], [5.635, 5.405, 15.849], [7.473, 8.949, 12.755], [5.114, 2.794, 16.569], [3.274, 2.547, 20.522], [10.376, 7.311, 18.597], [8.918, 1.953, 13.772], [6.367, 0.857, 16.681], [3.25, 3.961, 18.292], [2.739, 10.319, 17.239], [1.762, 6.221, 17.98], [4.464, 10.243, 16.855], [2.235, 8.764, 17.883], [1.806, 5.795, 14.003]]}, "structure_after_r2SCAN": {"cell_angstrom": [10.5, 10.5, 30.0], "elements": "Si Si O O Si O Si O Si Si O O O O O O Si O O Si O O Si O O O O O Si O O O O Si O O Si Si O O Si O Si Si O O Si Si O O O O O O Si O O O O O O O Si O O Si O Si Si O O Si O O O Hf Hf O Hf Hf O Hf Hf O O O O O O Hf O O O O O O O O O Hf Hf O O O Hf Hf O O O Hf O O O O Hf O Hf O O Hf Hf O Hf Hf Hf Hf O O O O O Hf O Hf O O O O O Hf O O O Hf O O Y O Y W O O O O O O O O O Y Y O W Y O O Y", "tags": "10101111000111100010000110110000000110011110001110101001110001100001000111221222111212212211122122212112111212222121112212112121112222112121112211111111111111111111111", "positions_angstrom": [[10.011, 5.094, 11.152], [3.743, 7.962, 6.358], [9.929, 10.181, 16.24], [6.683, 7.696, 8.253], [7.809, 7.935, 13.74], [1.335, 7.938, 9.637], [7.025, 10.349, 11.797], [2.702, 5.62, 9.399], [7.82, 4.75, 7.411], [2.595, 2.684, 7.688], [5.491, 1.182, 6.524], [2.301, 8.287, 13.536], [6.047, 4.408, 12.46], [6.153, 0.962, 12.618], [6.211, 9.893, 10.474], [7.615, 5.301, 8.93], [2.109, 6.927, 8.668], [10.08, 1.79, 8.524], [6.427, 6.459, 10.755], [6.416, 6.373, 9.138], [4.412, 10.348, 8.487], [3.906, 3.559, 8.007], [4.159, 0.345, 6.95], [8.36, 0.716, 11.385], [9.366, 7.97, 14.118], [9.396, 4.462, 7.248], [4.132, 2.688, 12.822], [4.286, 1.097, 10.768], [6.806, 7.455, 6.642], [1.114, 6.364, 7.536], [6.284, 1.548, 9.021], [2.072, 2.208, 9.124], [2.573, 7.153, 5.506], [4.028, 4.717, 9.128], [5.128, 5.672, 8.475], [0.082, 3.828, 10.224], [10.215, 7.96, 9.739], [6.64, 1.864, 7.456], [7.368, 5.939, 6.386], [3.798, 10.486, 13.091], [3.371, 9.343, 14.169], [7.447, 6.5, 13.127], [9.904, 0.137, 11.483], [9.496, 8.738, 6.713], [3.752, 9.564, 6.058], [1.523, 3.654, 7.014], [4.537, 1.204, 12.364], [0.543, 2.353, 9.696], [4.404, 4.065, 10.542], [0.493, 5.216, 5.318], [8.465, 4.643, 11.596], [6.892, 3.44, 7.178], [0.397, 5.305, 12.453], [9.544, 8.254, 8.275], [1.056, 6.641, 5.944], [9.793, 6.503, 10.311], [9.912, 9.185, 10.772], [0.389, 1.264, 10.88], [3.296, 7.754, 7.923], [2.926, 1.389, 6.797], [8.011, 1.134, 7.058], [10.162, 0.251, 13.066], [4.44, 4.181, 12.181], [10.473, 7.84, 5.761], [5.292, 7.533, 6.026], [9.605, 1.288, 7.03], [10.063, 10.273, 6.648], [5.28, 0.464, 9.679], [0.107, 3.94, 6.31], [7.954, 8.522, 6.171], [10.096, 2.412, 5.922], [7.096, 5.513, 11.933], [5.593, 3.144, 20.801], [0.028, 6.589, 20.848], [1.68, 4.825, 22.689], [8.399, 1.324, 24.071], [9.67, 1.651, 16.592], [4.398, 8.33, 22.495], [3.152, 1.326, 24.08], [5.813, 3.076, 22.97], [5.479, 6.532, 20.869], [4.076, 8.332, 20.438], [4.252, 1.284, 20.343], [9.65, 4.828, 22.485], [0.525, 3.064, 20.783], [9.649, 1.327, 22.488], [4.448, 3.08, 24.447], [5.66, 10.078, 20.87], [4.398, 1.33, 22.493], [0.566, 6.576, 22.97], [0.544, 4.779, 18.718], [0.747, 7.265, 15.888], [7.287, 7.046, 17.428], [9.647, 8.328, 22.486], [1.679, 8.328, 22.69], [10.124, 2.804, 15.079], [9.697, 3.079, 24.445], [7.257, 10.077, 24.494], [7.256, 6.572, 24.5], [1.711, 3.066, 18.854], [5.813, 10.076, 22.972], [2.397, 10.214, 15.202], [3.872, 6.835, 17.255], [2.006, 3.077, 24.506], [9.756, 8.457, 20.275], [9.787, 1.314, 20.351], [7.935, 2.416, 17.613], [2.007, 10.077, 24.505], [0.328, 10.088, 20.873], [3.151, 8.326, 24.082], [6.928, 1.326, 22.679], [4.398, 4.834, 22.495], [1.678, 1.326, 22.692], [5.38, 8.297, 18.824], [0.566, 3.076, 22.974], [8.095, 5.093, 19.455], [6.782, 6.576, 19.245], [6.832, 9.756, 17.196], [9.698, 10.073, 24.445], [8.402, 8.323, 24.072], [9.849, 4.745, 20.324], [7.255, 3.074, 24.494], [5.583, 7.925, 16.521], [6.79, 9.874, 19.177], [0.565, 10.076, 22.974], [4.109, 4.898, 20.247], [6.929, 4.826, 22.68], [2.999, 6.673, 20.04], [7.792, 8.105, 20.06], [3.032, 1.399, 18.644], [6.925, 8.324, 22.687], [3.151, 4.826, 24.081], [9.697, 6.574, 24.442], [8.401, 4.824, 24.07], [3.199, 10.062, 20.45], [8.668, 10.388, 19.532], [4.448, 6.577, 24.457], [-0.026, 1.91, 18.576], [2.005, 6.577, 24.501], [6.962, 3.222, 19.226], [5.898, 1.318, 18.949], [8.439, 2.835, 20.457], [4.45, 10.079, 24.451], [5.811, 6.574, 22.978], [5.58, 4.876, 18.76], [3.485, 5.285, 12.77], [0.491, 9.292, 14.511], [1.494, 1.746, 16.719], [9.06, 8.102, 16.569], [4.269, 4.943, 16.641], [4.553, 8.644, 14.945], [7.967, 1.366, 15.136], [2.884, 4.897, 15.535], [7.13, 8.163, 15.156], [5.552, 5.88, 15.79], [7.416, 9.075, 12.648], [5.03, 3.291, 16.581], [3.075, 3.128, 20.415], [10.233, 7.872, 18.466], [8.91, 2.232, 13.547], [6.289, 1.374, 16.493], [3.092, 4.543, 18.251], [2.643, 10.841, 17.079], [1.649, 6.8, 17.86], [4.378, 10.764, 16.703], [2.165, 9.315, 17.813], [1.84, 6.076, 13.889]]}, "run_times": ["melt and quench of 2 cells with the learned potential PET-MAD, 64 runs (167 atoms): 2,083 to 6,681 s each on 4 vCPUs (AMD EPYC, Intel Xeon).", "r²SCAN relaxation, 128 runs (167 atoms): 107 to 625 s each on 16 vCPUs (AMD EPYC, Intel Xeon).", "HSE06 single point, 4 runs (167 atoms): 434 to 575 s each on 16 vCPUs (AMD EPYC)."]}